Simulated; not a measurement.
{"formula": "Ba2Ti4O9F2", "space_group": "C2/m", "property": "point defect", "of": {"defect": "Ba vacancy"}, "method": {"name": "r²SCAN supercell at one k-point, searched from several starting structures in PBEsol, corrected for its size, and set against HSE06's band edges", "program": "VASP 6.6.1, with our DFT code for the band edges and the permittivity, and pydefect 0.10.1 for the correction"}, "notes": ["Charges from +4 to −2 were calculated, in a supercell of 85 atoms whose images lie 10.4 Å apart. There, at one mean-value k-point, away from Γ, VASP relaxed 58 defect structures with PBEsol, and then, with r²SCAN, the best at each charge that the defect held. A relaxation stops, often at its first step in the second functional, once it is predicted to gain under 4 meV more in the first or 8 meV in the second, and that gain is counted. One that runs out of steps may have up to 50 meV left. The size correction (after Kumagai and Oba) uses a static permittivity of 23 to 61 by axis.", "Only the nearest neighbours are listed, so longer bonds may be left out.", "The remaining notes are on the crystal's structure and ground state.", "The gap in r²SCAN is typically 20 to 30% too narrow, by our tests."], "caution": "Some of these results are doubtful; see the notes after them.", "values": {"stable_charges": null, "transition_levels": null, "formation_energy_with_fermi_level_at_valence_band_top_eV": null, "formation_energy_with_fermi_level_in_mid_gap_eV": null}, "structure": {"cell": {"a": 14.779, "b": 3.906, "c": 10.372, "beta": 133.64}, "sites": [["Ba", "4i", 0.4267, 0, 0.1461], ["Ti", "4i", 0.1182, 0, 0.5467], ["Ti", "4i", 0.1665, 0, 0.2333], ["O", "2a", 0, 0, 0], ["O", "4i", 0.0618, 0, 0.6602], ["O", "4i", 0.1194, 0, 0.35], ["O", "4i", 0.3045, 0, 0.7565], ["O", "4i", 0.3536, 0, 0.4359], ["F", "4i", 0.2154, 0, 0.0759]], "relaxed_in": "r²SCAN", "starting_structure": "a guess, made by putting other elements into another crystal's structure, and relaxing or resizing it with learned potentials"}, "ground_state": {"method": "r²SCAN", "program": "our DFT code", "energy_above_hull_meV_per_atom": 2, "magnetic_order": "none"}, "notes_on_the_results": {"notes": ["The band edges are HSE06's, by our DFT code, 4.1 eV apart. Aligned by the mean electrostatic potential, HSE06's valence-band top lies 0.70 eV below r²SCAN's, and its conduction-band bottom 0.52 eV above r²SCAN's, whose gap is 2.90 eV with the supercell's settings. Unless it is said below, a deep level stays put while those edges move, so its depth changes by that edge's shift.", "The defect's levels aren't settled, since at a charge of +3 a run didn't finish or didn't settle.", "The study goes on without counting those runs of the defect, so none of the numbers below is settled. That leaves no calculated state at a charge of +3, though one there may be stable. It may lie far lower, so any formation energy below may be far too high, and any charge beyond those that were calculated is a guess. As the Fermi level rises through the gap, the defect's charge goes from +2 to +1, then −2. (+2/+1) lies 0.90 eV above the valence-band top and 3.21 eV below the conduction-band bottom. (+1/−2) lies 1.22 eV above the valence-band top and 2.90 eV below the conduction-band bottom. It takes more than one electron at once (negative U), and there the charge 0 lies 0.04 eV higher and −1 lies 0.17 eV higher with its hole self-trapped (and its self-interaction taken out).", "At a charge of −2, its 3 nearest F (at first 2.62 to 2.67 Å away) move about 0.05 Å outwards, and its 8 nearest O (at first 2.72 to 3.15 Å away) move about 0.05 Å outwards. At a charge of +1, with one unpaired electron and 86% of the atoms' spin on two O, one O atom nearby moves 1.5 Å, and then has 1 O at 1.35 Å. At a charge of +2, one O atom nearby moves 1.4 Å, and then has 1 O at 1.46 Å, while one other O atom moves 1.3 Å, and 4 atoms have between them formed 2 O–O bonds of 1.46 Å.", "Formation energy, not settled: 2.12 eV with the Fermi level in mid-gap (1.68 eV at the valence-band top and −2.00 eV at the conduction-band bottom), under the conditions of growth that favour the defect most, with a chemical potential, counted from the element at 0 K, of −6.24 eV for Ba, in equilibrium with O₂ gas at 1000 K and 1 bar, solid Ba₂Ti₉O₂₀ from the Materials Project and solid Ba₄Ti₁₃O₃₀ from the Materials Project. Under the conditions that favour it least, it costs 2.69 eV more. Where the energy is below zero, the defect would form until it had moved the Fermi level. These energies put the crystal 2 meV per atom above its competing phases of other formulas, which is within the functional's error, so it is taken as level with them, which narrows the chemical potentials' range or fixes them.", "At a charge of +1 the defect can capture an electron from the conduction-band bottom, which frees 2.86 eV. Its luminescence isn't settled, since its levels aren't, so these numbers are only for information. The atoms then move, by 2.2 amu^½ Å in mass-weighted distance, and give 1.30 eV to phonons, so the emission peaks at 1.56 eV. Of that relaxation, 0.31 eV is the correction for the cell's size, mostly for the ions' polarisation beyond it. The motion and its forces are only those within the cell. By the forces that set off that motion, the phonons' mean energy is 81 meV, and so the Huang–Rhys factor is 16. That makes the band 0.76 eV wide at half its height in the cold, and 0.80 eV at 300 K. The two states' parabolas cross 0.46 eV up, which is the classical barrier to capture without light. Any error in HSE06's gap passes into these energies. This capture is at the level (+1/0), 1.25 eV above the valence-band top and 2.86 eV below the conduction-band bottom. That isn't among the levels above, since the state at a charge of 0 misses being stable by 0.04 eV where it comes nearest. In that state, one O atom nearby moves 1.3 Å, and then has 1 O at 1.46 Å.", "At a charge of +2 at least one starting structure didn't settle, or rearranged the whole cell, and is left out. At a charge of 0 or above, the vacancy's holes can bond the anions around it in many ways. So further starting structures brought those anions together, or moved one towards the empty site. The most promising new structures, if any, were also relaxed in r²SCAN, and count where it finds them clearly lower. A still lower one isn't ruled out."], "on_the_method": {"known_error": "This sort of defect wasn't checked systematically, but donors' levels deeper than 0.1 eV were 0.4 eV from measured ones on average, and anion vacancies' 0.6 eV; formation energies were 0.5 eV off for Schottky and Frenkel pairs, nearly all in halides, and a like calculation of neutral oxygen vacancies was 0.8 eV off."}}, "run_times": {"this_property": ["Our DFT code, r²SCAN single point (17 atoms, 48 k-points): 12 s on 4 vCPUs (Intel Xeon).", "Our DFT code, HSE06 single point with band energies (17 atoms, 60 k-points, bands at 6 k-points): 3.1 min on 16 vCPUs (Intel Xeon).", "Our DFT code, r²SCAN single point with band energies (17 atoms, 81 k-points, bands at 4 k-points): 19 s on 4 vCPUs (AMD EPYC).", "Our DFT code, r²SCAN DFPT Γ-point phonons, permittivity and Born charges with their ground state (17 atoms, 48 k-points, further k-points of its own for the field's response): 38 s on 16 vCPUs (Intel Xeon).", "pydefect, finite-size charge corrections, 56 runs: 2 to 5 s each on 4 vCPUs, summing to 2.3 min.", "Its runs, timed or not, include those on the perfect crystal, and any on an element, but not those behind its hull of competing phases."]}}